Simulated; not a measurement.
{"material": "amorphous SiO₂/largely crystalline HfO₂ with an oxide layer of 75% Ag and 25% C", "family": "dipole layers between amorphous silica and largely crystalline hafnia", "design": {"dopant": "C", "codopant": "Ag", "share": 75}, "added_cations_1e14_per_cm2": {"Ag": 5.44, "C": 1.81}, "method": "Learned potentials made this structure. NEP89 quenched the two films, and PET-MAD relaxed them, and then, with every mass set to 25 u, melted the middle of the stack at 5000 K, held it at 3200 K for 4.5 ps, cooled it to 1400 K in 9 ps and then to 100 K, and relaxed it. r²SCAN at 500 eV (PAW, Γ point, dipole correction) then relaxed it for up to 12 steps, towards 0.12 eV/Å. Atoms tagged 0 stayed where the potentials put them, and those tagged 2 moved as one body. The undoped stacks' and crystalline oxides' values were calculated beforehand in the DFT code, with the same PAW files. A threshold shift is the vacuum step of a blank, which is the same stack with a layer of HfO₂, less this stack's. In trials with C alone, no chain of bonds joined the silica to the hafnia in 12 of 16 cells. The shift of such a cell is that of two separate faces with the oxide between them, and not of a bonded gate stack. About half of the carbon was free CO₂.", "check_against_measurements": "This method missed its check: for six elements, differences between mean shifts were 0.32 V off, where 0.25 was allowed and predicting no change gives 0.44. That supports a large change's direction, and not its size. The other quantities are unchecked. No measured shift was compared for Ag. No measured shift was compared for C.", "limits": "There is no silicon channel, gate metal or fixed charge, and the layer was put at the interface by hand. The potentials have no explicit long-range electrostatics. PET-MAD's energies favour large dipoles more than r²SCAN's do, so it probably exaggerates differences between layers. The slab's free faces can set its gap. The melt's height is fixed by an assumed volume for each oxide, which the added thickness mostly repeats.", "note": "This is one small glass. Its step scatters from glass to glass by 0.6 to 1.2 V, depending on the layer, so only the mean of many is a prediction. A state's shares are as the DFT code divides it among the atoms, and another division would give other shares.", "zero_of_the_shifts": "The blank only adds HfO₂ to HfO₂, which should shift nothing, yet its vacuum step lies 0.26 ± 0.05 V from that of the stack with no layer, for an unknown cause. So the zero of these shifts is unsure by about that much, and those from the blank were mostly more negative than the measured ones.", "threshold_shift_of_all_cells_V": {"mean": -0.906, "standard_error": 0.093, "cells": 125, "mean_from_the_stack_with_no_layer": -0.631}, "r2SCAN": {"vacuum_step_hafnia_less_silica_eV": -1.569, "slab_gap_eV": 2.621, "highest_filled_state_shares": {"O": 0.39, "Si": 0.01, "Hf": 0.02, "Ag": 0.58, "C": 0.01}, "lowest_empty_state_shares": {"O": 0.41, "Si": 0.01, "Hf": 0.08, "Ag": 0.49, "C": 0.0}, "threshold_shift_V": 0.218, "largest_force_left_eV_per_angstrom": 0.071, "dopants": {"Ag": {"effective_coordination_number": 3.15, "oxygen_bond_angstrom": 2.322, "share_of_its_oxygens_on_Si": 0.32, "share_of_its_oxygens_on_Hf": 0.68}, "C": {"effective_coordination_number": 2.72, "oxygen_bond_angstrom": 1.271, "share_of_its_oxygens_on_Si": 0.0, "share_of_its_oxygens_on_Hf": 0.67}}, "Si_O_Si_bridges": 46, "oxygens_on_one_Si": 4, "O_O_bonds": 0}, "structure_from_the_learned_potentials": {"cell_angstrom": [10.5, 10.5, 29.0], "elements": "O O O O Si O O Si O Si O Si O O O O O Si Si O O Si Si Si O Si O O O Si O O O Si Si O O O Si O Si O O Si O Si O O Si O O O O O Si O O O O O O Si O Si Si O O O Si O O Si O O Hf O O O O O Hf O Hf Hf O O O Hf Hf O Hf Hf O O Hf Hf O O O O O O O O O Hf O O Hf Hf O O O O O O O Hf O O O Hf Hf Hf O Hf Hf O O O Hf O O O Hf O O O Hf O Hf O Hf O Ag C Ag O Ag Ag C O Ag O O O O O Ag", "tags": "111010101100111010101010011111110101000001110000000000011001110011110001112212122212112122222111111122121221212212112121112111222212211221112122111111111111111", "positions_angstrom": [[3.849, 5.016, 12.06], [7.675, 8.415, 9.658], [9.753, 2.732, 12.063], [5.884, 2.443, 5.645], [0.622, 1.994, 11.631], [0.564, 1.267, 5.56], [4.796, 1.346, 12.104], [8.22, 1.629, 8.446], [8.605, 6.027, 9.614], [4.294, 5.0, 10.528], [4.979, 0.571, 7.411], [3.121, 4.092, 7.828], [7.316, 1.782, 12.26], [0.576, 9.448, 9.836], [0.686, 8.301, 12.189], [8.508, 2.124, 5.406], [8.994, 9.481, 11.587], [9.2, 8.319, 6.023], [1.451, 8.222, 9.192], [8.0, 7.351, 5.417], [5.699, 1.096, 9.834], [5.835, 0.018, 8.664], [7.633, 8.666, 11.262], [1.862, 1.843, 8.923], [3.276, 1.653, 5.777], [4.398, 7.74, 9.221], [8.403, 2.15, 9.941], [3.244, 4.872, 9.261], [1.707, 6.06, 12.597], [0.67, 6.767, 11.634], [7.776, 4.338, 11.476], [0.906, 6.885, 9.997], [7.012, 6.582, 7.694], [8.376, 5.826, 11.217], [3.934, 6.487, 6.315], [2.984, 8.338, 9.746], [9.583, 1.3, 7.642], [5.411, 6.386, 5.621], [4.66, 1.943, 6.595], [0.157, 7.94, 5.373], [6.974, 6.236, 6.092], [0.622, 0.434, 12.079], [3.186, 1.779, 9.895], [8.268, 2.77, 11.427], [1.915, 0.639, 7.831], [9.534, 1.0, 6.039], [1.792, 3.168, 7.96], [2.84, 7.321, 5.456], [8.152, 7.243, 8.654], [7.395, 0.229, 8.257], [2.162, 9.77, 5.57], [4.149, 7.168, 7.757], [7.429, 4.682, 5.774], [3.195, 5.057, 6.54], [1.643, 8.293, 5.953], [6.27, 0.311, 14.176], [4.952, 6.52, 10.186], [9.048, 9.944, 5.772], [7.467, 2.858, 7.687], [7.542, 7.119, 11.831], [5.112, 3.563, 10.456], [6.229, 0.616, 12.606], [4.41, 3.12, 7.684], [1.981, 0.748, 6.186], [4.63, 2.014, 10.598], [0.677, 1.961, 10.0], [5.341, 9.046, 9.069], [1.828, 2.779, 12.352], [7.337, 3.072, 6.079], [9.196, 7.953, 7.626], [1.437, 8.235, 7.55], [0.095, 9.578, 11.403], [2.112, 3.7, 17.65], [7.319, 3.241, 19.925], [2.206, 0.544, 23.198], [0.453, 6.943, 23.623], [3.892, 5.684, 18.544], [2.209, 9.791, 21.614], [3.897, 3.235, 19.985], [5.707, 9.798, 21.611], [9.205, 0.545, 23.197], [5.706, 7.271, 21.812], [9.062, 4.056, 19.5], [5.706, 0.548, 23.195], [9.899, 6.654, 16.676], [3.966, 9.884, 16.16], [5.706, 2.021, 21.805], [0.886, 5.301, 16.535], [7.457, 8.385, 22.094], [7.457, 4.503, 23.568], [5.706, 5.798, 23.2], [0.458, 3.13, 22.097], [3.957, 4.502, 23.571], [2.733, 5.94, 16.21], [2.358, 4.338, 13.421], [4.148, 4.377, 16.63], [9.825, 5.921, 11.897], [0.908, 5.891, 18.759], [4.09, 8.015, 15.01], [5.262, 2.881, 17.49], [0.456, 4.5, 23.568], [9.207, 7.266, 21.802], [4.351, 0.439, 19.254], [7.459, 6.945, 23.622], [7.507, 8.64, 20.039], [7.457, 3.135, 22.094], [2.206, 7.264, 21.808], [9.775, 3.881, 17.432], [3.955, 8.383, 22.098], [8.783, 10.299, 19.51], [7.456, 9.753, 23.57], [0.455, 9.75, 23.565], [8.54, 5.921, 19.13], [2.206, 2.014, 21.807], [4.0, 8.426, 20.032], [5.725, 8.336, 17.739], [3.954, 6.943, 23.627], [5.458, 2.1, 19.28], [9.207, 2.017, 21.807], [0.576, 3.419, 19.893], [1.65, 0.559, 18.495], [2.419, 4.714, 19.474], [3.956, 3.134, 22.096], [4.037, 7.428, 17.021], [6.943, 0.566, 19.164], [2.314, 9.443, 19.374], [2.206, 5.794, 23.2], [5.706, 4.549, 21.613], [3.955, 1.694, 23.622], [3.957, 9.752, 23.572], [0.7, 2.142, 18.152], [7.455, 1.695, 23.62], [9.204, 9.794, 21.612], [9.203, 9.154, 18.027], [5.696, 9.392, 19.424], [9.207, 4.543, 21.61], [0.456, 1.692, 23.626], [0.494, 8.575, 19.935], [9.885, 7.328, 18.566], [3.375, 9.857, 13.981], [9.206, 5.796, 23.194], [5.436, 5.812, 16.39], [0.457, 8.38, 22.094], [2.208, 4.542, 21.615], [6.085, 1.801, 15.727], [3.787, 9.324, 15.039], [3.599, 7.378, 12.892], [10.107, 1.986, 16.336], [6.032, 5.832, 19.541], [7.592, 6.128, 16.572], [9.274, 2.946, 16.482], [8.184, 3.15, 15.991], [6.554, 9.439, 15.934], [0.887, 4.442, 14.813], [6.471, 9.665, 11.811], [2.434, 8.253, 17.844], [3.697, 3.672, 14.813], [9.479, 1.647, 19.029], [3.535, 1.517, 14.36]]}, "structure_after_r2SCAN": {"cell_angstrom": [10.5, 10.5, 29.0], "elements": "O O O O Si O O Si O Si O Si O O O O O Si Si O O Si Si Si O Si O O O Si O O O Si Si O O O Si O Si O O Si O Si O O Si O O O O O Si O O O O O O Si O Si Si O O O Si O O Si O O Hf O O O O O Hf O Hf Hf O O O Hf Hf O Hf Hf O O Hf Hf O O O O O O O O O Hf O O Hf Hf O O O O O O O Hf O O O Hf Hf Hf O Hf Hf O O O Hf O O O Hf O O O Hf O Hf O Hf O Ag C Ag O Ag Ag C O Ag O O O O O Ag", "tags": "111010101100111010101010011111110101000001110000000000011001110011110001112212122212112122222111111122121221212212112121112111222212211221112122111111111111111", "positions_angstrom": [[3.927, 4.955, 12.004], [7.654, 8.412, 9.646], [9.756, 2.755, 12.049], [5.884, 2.443, 5.645], [0.616, 2.012, 11.61], [0.564, 1.267, 5.56], [4.805, 1.407, 12.071], [8.22, 1.629, 8.446], [8.619, 6.043, 9.624], [4.343, 4.98, 10.473], [4.979, 0.571, 7.411], [3.121, 4.092, 7.828], [7.322, 1.801, 12.237], [0.6, 9.492, 9.832], [0.621, 8.326, 12.18], [8.508, 2.124, 5.406], [8.975, 9.553, 11.529], [9.2, 8.319, 6.023], [1.444, 8.25, 9.183], [8.0, 7.351, 5.417], [5.705, 1.087, 9.832], [5.835, 0.018, 8.664], [7.636, 8.695, 11.242], [1.862, 1.843, 8.923], [3.276, 1.653, 5.777], [4.398, 7.749, 9.205], [8.407, 2.166, 9.934], [3.253, 4.888, 9.248], [1.831, 6.152, 12.456], [0.68, 6.808, 11.603], [7.787, 4.366, 11.482], [0.861, 6.926, 9.961], [7.012, 6.582, 7.694], [8.408, 5.845, 11.23], [3.934, 6.487, 6.315], [2.983, 8.325, 9.756], [9.583, 1.3, 7.642], [5.411, 6.386, 5.621], [4.66, 1.943, 6.595], [0.157, 7.94, 5.373], [6.974, 6.236, 6.092], [0.617, 0.462, 12.087], [3.193, 1.801, 9.879], [8.274, 2.796, 11.416], [1.915, 0.639, 7.831], [9.534, 1.0, 6.039], [1.792, 3.168, 7.96], [2.84, 7.321, 5.456], [8.152, 7.243, 8.654], [7.395, 0.229, 8.257], [2.162, 9.77, 5.57], [4.149, 7.168, 7.757], [7.429, 4.682, 5.774], [3.195, 5.057, 6.54], [1.643, 8.293, 5.953], [6.251, 0.324, 14.106], [4.972, 6.532, 10.171], [9.048, 9.944, 5.772], [7.467, 2.858, 7.687], [7.588, 7.154, 11.843], [5.175, 3.565, 10.349], [6.22, 0.646, 12.542], [4.41, 3.12, 7.684], [1.981, 0.748, 6.186], [4.644, 2.038, 10.558], [0.668, 1.95, 9.982], [5.333, 9.051, 9.06], [1.841, 2.821, 12.26], [7.337, 3.072, 6.079], [9.196, 7.953, 7.626], [1.437, 8.235, 7.55], [0.083, 9.618, 11.389], [2.086, 3.866, 17.331], [7.324, 3.377, 19.576], [2.181, 0.708, 22.837], [0.429, 7.107, 23.262], [3.851, 5.831, 18.204], [2.185, 9.955, 21.253], [3.877, 3.392, 19.633], [5.682, 9.962, 21.25], [9.18, 0.71, 22.835], [5.682, 7.435, 21.45], [9.058, 4.186, 19.124], [5.681, 0.712, 22.834], [9.853, 6.802, 16.327], [3.768, 9.738, 15.787], [5.681, 2.185, 21.444], [0.854, 5.451, 16.227], [7.433, 8.549, 21.733], [7.432, 4.667, 23.207], [5.681, 5.962, 22.838], [0.433, 3.295, 21.735], [3.933, 4.666, 23.21], [2.702, 6.085, 15.835], [2.366, 4.402, 13.294], [4.176, 4.581, 16.399], [9.863, 5.926, 11.902], [0.822, 6.03, 18.45], [4.042, 8.052, 14.45], [5.346, 3.102, 17.202], [0.432, 4.665, 23.207], [9.182, 7.43, 21.441], [4.367, 0.616, 18.858], [7.435, 7.109, 23.26], [7.491, 8.778, 19.672], [7.432, 3.299, 21.733], [2.182, 7.428, 21.447], [9.752, 4.004, 17.071], [3.93, 8.547, 21.737], [8.789, 10.429, 19.137], [7.432, 9.917, 23.208], [0.43, 9.914, 23.204], [8.479, 6.034, 18.752], [2.182, 2.178, 21.446], [3.962, 8.613, 19.687], [5.623, 8.442, 17.426], [3.93, 7.108, 23.265], [5.474, 2.263, 18.969], [9.183, 2.181, 21.446], [0.562, 3.546, 19.544], [1.667, 0.686, 18.118], [2.377, 4.871, 19.134], [3.931, 3.298, 21.735], [3.94, 7.647, 16.547], [6.953, 0.714, 18.831], [2.252, 9.55, 19.01], [2.181, 5.958, 22.839], [5.681, 4.713, 21.252], [3.931, 1.858, 23.261], [3.933, 9.916, 23.21], [0.712, 2.269, 17.793], [7.431, 1.859, 23.259], [9.179, 9.958, 21.25], [9.143, 9.295, 17.624], [5.669, 9.558, 19.071], [9.183, 4.708, 21.249], [0.432, 1.856, 23.265], [0.407, 8.756, 19.575], [9.802, 7.468, 18.202], [3.348, 10.002, 13.586], [9.181, 5.961, 22.833], [5.407, 6.034, 16.023], [0.433, 8.544, 21.732], [2.184, 4.707, 21.254], [6.07, 1.872, 15.553], [3.701, 9.327, 14.567], [3.851, 7.483, 12.291], [10.166, 2.12, 15.972], [6.049, 6.041, 19.065], [7.558, 6.435, 16.069], [9.307, 3.065, 16.082], [8.242, 3.25, 15.546], [6.642, 9.43, 15.731], [0.805, 4.508, 14.568], [6.454, 9.682, 11.77], [2.337, 8.322, 17.53], [3.672, 3.719, 14.679], [9.49, 1.764, 18.656], [3.449, 1.594, 14.256]]}, "run_times": ["melt and quench of 2 cells with the learned potential PET-MAD, 64 runs (159 atoms): 2,135 to 7,452 s each on 4 vCPUs (AMD EPYC, Intel Xeon).", "r²SCAN relaxation, 126 runs (159 atoms): 114 to 886 s each on 16 vCPUs (AMD EPYC, Intel Xeon).", "HSE06 single point, 4 runs (159 atoms): 567 to 666 s each on 16 vCPUs (AMD EPYC, Intel Xeon)."]}